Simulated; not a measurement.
{"formula": "Ta6C5", "space_group": "P3_112", "property": "relaxed structure and formation energy", "method": {"name": "r²SCAN", "program": "dft", "known_error": "On alloys and other crystals with few anions or none in our tests, it missed measured formation enthalpies by 0.05 eV per atom and volumes by 1.5% on average. Its competing phases and elements may have used any of our builds. Put on one zero, their energies agreed within 0.13 meV per atom in nine of ten, but about one magnetic run in fifty ended in another state."}, "notes": ["A learned potential took the relaxation's first steps, and DFT finished it. No distortion of lower symmetry was looked for, except any that an order of spins or orbitals brings, so the crystal may be unstable against one.", "The values with spin–orbit coupling rest on a further run, with no atom moved. All the others leave it out.", "The hull is built from a list of measured and predicted phases of these elements, in the same method. Most of those were relaxed by a learned potential and then loosely by DFT, which in a few left the potential's cell as it was.", "In our tests the cohesive energies of 22 transition metals missed by 0.4 eV per atom on average, and a compound carries its elements' errors in proportion.", "The states at the Fermi level are averaged over about 0.1 eV.", "A label such as Ta1 counts that element's sites, in the structure's order.", "The formation energy is relative to bcc Ta and graphite."], "caution": "Some of these results are doubtful; see the notes after them.", "structure": {"cell": {"a": 5.452, "c": 15.368}, "sites": [["Ta", "6c", 0.0962, 0.2077, 0.9174], ["Ta", "6c", 0.0943, 0.5408, 0.2542], ["Ta", "6c", 0.4429, 0.205, 0.7496], ["C", "3a", 0.11, 0.89, "1/3"], ["C", "3a", 0.4438, 0.5562, "1/3"], ["C", "3a", 0.7772, 0.2228, "1/3"], ["C", "3b", 0.1137, 0.8863, "5/6"], ["C", "3b", 0.778, 0.222, "5/6"]], "relaxed_in": "r²SCAN", "before_relaxation": {"source": "a guess, made by putting other elements into another crystal's structure, and relaxing or resizing it with learned potentials", "space_group": "P3_112", "cell": {"a": 5.453, "c": 15.375}, "sites": [["Ta", "6c", 0.0998, 0.211, 0.9169], ["Ta", "6c", 0.1006, 0.5451, 0.2532], ["Ta", "6c", 0.4446, 0.211, 0.7498], ["C", "3a", 0.1095, 0.8905, "1/3"], ["C", "3a", 0.4457, 0.5543, "1/3"], ["C", "3a", 0.7777, 0.2223, "1/3"], ["C", "3b", 0.113, 0.887, "5/6"], ["C", "3b", 0.7779, 0.2221, "5/6"]]}}, "values": {"formation_energy_eV_per_atom": -0.718, "energy_above_hull_meV_per_atom": 0, "cohesive_energy_eV_per_atom": 8.52, "band_gap_eV": 0.0, "states_at_fermi_level_per_eV_per_atom": 0.25, "unenhanced_sommerfeld_coefficient_mJ_per_K2_per_mol_of_atoms": 0.59, "density_g_per_cm3": 14.43, "volume_Å3_per_atom": 11.99, "magnetic_order": "none", "formation_energy_with_spin_orbit_eV_per_atom": -0.713, "band_gap_with_spin_orbit_eV": 0.0, "states_at_fermi_level_with_spin_orbit_per_eV_per_atom": 0.26, "dimensions_of_bonding": 3, "is_polar": false, "nearest_neighbours_Å": {"Ta–C": 2.12}, "neighbours": {"Ta1, Ta2 and Ta3": "5 C at 2.12 to 2.26 Å and 12 Ta at 3.07 to 3.30 Å", "C1, C2, C3, C4 and C5": "6 Ta at 2.12 to 2.26 Å"}, "lowest_mixture_of_other_formulas": [{"formula": "Ta4C3", "space_group": "R-3m", "share_of_atoms": 0.636, "formation_energy_eV_per_atom": -0.715, "structure_is_from": "our own calculations"}, {"formula": "TaC", "space_group": "Fm-3m", "share_of_atoms": 0.364, "formation_energy_eV_per_atom": -0.688, "structure_is_from": "the Materials Project"}], "energy_above_that_mixture_meV_per_atom": -12}, "notes_on_the_results": {"notes": ["Through its 5 C, each Ta shares edges with 8 Ta, and corners with 9 Ta (Ta–C–Ta 93 to 180°).", "Another structure of this formula, one built by analogy with a form of Nb₆C₅, in space group C2/m, lies 2 meV per atom above the crystal, which counts as a tie, and has nearly the same volume.", "The relaxed crystal is itself among the listed phases, one built by analogy with a form of V₆C₅.", "No lower state came from starting with parallel spins."]}, "run_times": {"relaxation_and_ground_state": ["The learned potential PET-MAD, first guess at the structure, which DFT may not use (33 atoms): 13 s on 4 vCPUs (AMD EPYC).", "r²SCAN single point, 5 runs (33 atoms): from 10 s (96 k-points, light settings) to 31 s (294 k-points) on 16 vCPUs (AMD EPYC), summing to 1.7 min.", "r²SCAN relaxation (33 atoms, 96 k-points, 5 steps): 19 s on 16 vCPUs (AMD EPYC).", "r²SCAN single point with band energies (33 atoms, 147 k-points, bands at 92 k-points): 41 s on 16 vCPUs (AMD EPYC).", "r²SCAN single point with density of states (33 atoms, 54 k-points, 432-point k-mesh for the density of states): 25 s on 16 vCPUs (AMD EPYC).", "r²SCAN+SOC single point with density of states (33 atoms, 54 k-points, 432-point k-mesh for the density of states): 80 s on 16 vCPUs (AMD EPYC).", "Together these used 72 vCPU-minutes."]}}